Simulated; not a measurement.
{"material": "amorphous Ga₀.₈Nb₀.₂O₁.₇ on 4H-SiC", "family": "amorphous insulators on GaN and silicon carbide", "design": {"channel": "4H-SiC", "host": "Ga", "guest": "Nb", "share": 0.2, "nitrogen": 0}, "what": "one periodic stack of amorphous Ga₀.₈Nb₀.₂O₁.₇ and 4H-SiC(0001), with two interfaces", "formula": "Ga32Nb8C120H24O80Si120", "method": "Quenched from the melt with the learned potential PET-MAD, and partly relaxed in r²SCAN with the channel's inner planes held. The barriers use this stack's line-up, HSE06 edges for the channel, and dielectric-dependent PBE0 edges for the vibrating glass. The channel is two mirrored halves, whose backs are capped with hydrogen and face each other across a gap.", "check_against_measurements": {"summary": "Barriers for holes were compared with 18 photoemission values from three groups, mostly of simple oxides on GaN. A change of insulator within one group's values was 0.63 eV off, against 1.03 eV for predicting no change, but among the metal oxides alone it was hardly better than predicting no change. Barriers for electrons failed the same check (1.6 eV off, no better than no change), and oxynitrides, the interface's own dipole and the other properties are unchecked.", "properties": {"barrier for holes": {"bar": "missed, with an error in a change of 0.63 eV, where 0.5 was allowed and predicting no change gives 1.03", "least_change_taken_as_resolved": "0.65 eV"}}, "failed": {"barrier for electrons": "an error in a change of 1.63 eV, against a bar of 0.50 and 1.60 for predicting no change"}}, "known_limit": "Against 12 measured cases on GaN and SiC, ten of this method's conduction edges were within about 0.8 eV, as often high as low. MgO's was about 3 eV too low, and that of an oxide of Al and Ti 1.5 eV too high. So a change in the barrier for electrons between insulators was no better than predicting none.", "caveats": ["By our own rule, a cell is partly crystallised if its cations' strongest Bragg peak is over half a perfect crystal's. Glassy ones have 0.15 to 0.4 of it, and some lie between.", "The hybrid's gaps of these glasses can miss those of real films by about 2 eV either way. Silica's is 9.9 eV against a measured 8.9 (Afanas'ev and Stesmans, 2000), and MgO's barriers on GaN are 2.3 eV for holes and 0.1 for electrons, against a measured 1.2 and 2.8 (Supardan and colleagues, 2019)."], "quench_ps": 14.4, "partly_crystallised": false, "strongest_bragg_peak_of_the_cations": 0.293, "barriers_ev": {"electrons": -0.448, "holes": 2.717}, "r2scan_gap_at_one_k_point_ev": 1.127, "largest_force_left_ev_angstrom": 0.305, "structure_from_learned_potential": {"lattice_angstrom": [[9.228, 5.328, 0.0], [-9.228, 5.328, 0.0], [0.0, 0.0, 47.523]], "sites_fractional": [["Si", 0.0044, 0.5018, 0.5765], ["Si", 0.1686, 0.8344, 0.5755], ["Si", 0.0018, 0.9997, 0.5766], ["Si", 0.1697, 0.3357, 0.5753], ["Si", 0.3396, 0.6702, 0.5763], ["Si", 0.3372, 0.1687, 0.5769], ["Si", 0.5054, 0.5031, 0.577], ["Si", 0.6702, 0.8378, 0.577], ["Si", 0.5024, 0.0025, 0.5756], ["Si", 0.6724, 0.3343, 0.5784], ["Si", 0.8394, 0.6659, 0.5781], ["Si", 0.8357, 0.1675, 0.5766], ["C", 0.1709, 0.6672, 0.5634], ["C", 0.3369, 0.0026, 0.5627], ["C", 0.1698, 0.1683, 0.5637], ["C", 0.3375, 0.5024, 0.5631], ["C", 0.5035, 0.8362, 0.5632], ["C", 0.5056, 0.3357, 0.5644], ["C", 0.6721, 0.6706, 0.5647], ["C", 0.8356, 0.002, 0.5633], ["C", 0.6697, 0.1681, 0.5638], ["C", 0.8365, 0.4993, 0.5636], ["C", 0.0015, 0.8336, 0.5632], ["C", 0.0016, 0.3336, 0.5634], ["Si", 0.1672, 0.6665, 0.5237], ["Si", 0.3339, 0.0006, 0.5235], ["Si", 0.1672, 0.1667, 0.5239], ["Si", 0.3341, 0.5005, 0.5236], ["Si", 0.5005, 0.8337, 0.5236], ["Si", 0.5013, 0.3338, 0.5243], ["Si", 0.668, 0.6675, 0.5244], ["Si", 0.8335, 0.0001, 0.5237], ["Si", 0.6671, 0.1672, 0.5239], ["Si", 0.8335, 0.4998, 0.5241], ["Si", 0.9997, 0.8331, 0.5238], ["Si", 0.9998, 0.3332, 0.5236], ["C", 0.1667, 0.5, 0.5105], ["C", 0.3333, 0.8333, 0.5105], ["C", 0.1667, 1.0, 0.5105], ["C", 0.3333, 0.3333, 0.5105], ["C", 0.5, 0.6667, 0.5105], ["C", 0.5, 0.1667, 0.5105], ["C", 0.6667, 0.5, 0.5105], ["C", 0.8333, 0.8333, 0.5105], ["C", 0.6667, 1.0, 0.5105], ["C", 0.8333, 0.3333, 0.5105], ["C", 0.0, 0.6667, 0.5105], ["C", 0.0, 0.1667, 0.5105], ["Si", 0.1667, 0.5, 0.4707], ["Si", 0.3333, 0.8333, 0.4707], ["Si", 0.1667, 1.0, 0.4707], ["Si", 0.3333, 0.3333, 0.4707], ["Si", 0.5, 0.6667, 0.4707], ["Si", 0.5, 0.1667, 0.4707], ["Si", 0.6667, 0.5, 0.4707], ["Si", 0.8333, 0.8333, 0.4707], ["Si", 0.6667, 1.0, 0.4707], ["Si", 0.8333, 0.3333, 0.4707], ["Si", 0.0, 0.6667, 0.4707], ["Si", 0.0, 0.1667, 0.4707], ["C", 0.1667, 0.6667, 0.4574], ["C", 0.3333, 0.0, 0.4574], ["C", 0.1667, 0.1667, 0.4574], ["C", 0.3333, 0.5, 0.4574], ["C", 0.5, 0.8333, 0.4574], ["C", 0.5, 0.3333, 0.4574], ["C", 0.6667, 0.6667, 0.4574], ["C", 0.8333, 0.0, 0.4574], ["C", 0.6667, 0.1667, 0.4574], ["C", 0.8333, 0.5, 0.4574], ["C", 0.0, 0.8333, 0.4574], ["C", 0.0, 0.3333, 0.4574], ["Si", 0.1667, 0.6667, 0.4177], ["Si", 0.3333, 0.0, 0.4177], ["Si", 0.1667, 0.1667, 0.4177], ["Si", 0.3333, 0.5, 0.4177], ["Si", 0.5, 0.8333, 0.4177], ["Si", 0.5, 0.3333, 0.4177], ["Si", 0.6667, 0.6667, 0.4177], ["Si", 0.8333, 0.0, 0.4177], ["Si", 0.6667, 0.1667, 0.4177], ["Si", 0.8333, 0.5, 0.4177], ["Si", 0.0, 0.8333, 0.4177], ["Si", 0.0, 0.3333, 0.4177], ["C", 1.0, 0.5, 0.4046], ["C", 0.1667, 0.8333, 0.4046], ["C", 0.0, 0.0, 0.4046], ["C", 0.1667, 0.3333, 0.4046], ["C", 0.3333, 0.6667, 0.4046], ["C", 0.3333, 0.1667, 0.4046], ["C", 0.5, 0.5, 0.4046], ["C", 0.6667, 0.8333, 0.4046], ["C", 0.5, 1.0, 0.4046], ["C", 0.6667, 0.3333, 0.4046], ["C", 0.8333, 0.6667, 0.4046], ["C", 0.8333, 0.1667, 0.4046], ["Si", 1.0, 0.5, 0.3647], ["Si", 0.1667, 0.8333, 0.3647], ["Si", 0.0, 0.0, 0.3647], ["Si", 0.1667, 0.3333, 0.3647], ["Si", 0.3333, 0.6667, 0.3647], ["Si", 0.3333, 0.1667, 0.3647], ["Si", 0.5, 0.5, 0.3647], ["Si", 0.6667, 0.8333, 0.3647], ["Si", 0.5, 1.0, 0.3647], ["Si", 0.6667, 0.3333, 0.3647], ["Si", 0.8333, 0.6667, 0.3647], ["Si", 0.8333, 0.1667, 0.3647], ["C", 0.1667, 0.6667, 0.3515], ["C", 0.3333, 0.0, 0.3515], ["C", 0.1667, 0.1667, 0.3515], ["C", 0.3333, 0.5, 0.3515], ["C", 0.5, 0.8333, 0.3515], ["C", 0.5, 0.3333, 0.3515], ["C", 0.6667, 0.6667, 0.3515], ["C", 0.8333, 0.0, 0.3515], ["C", 0.6667, 0.1667, 0.3515], ["C", 0.8333, 0.5, 0.3515], ["C", 0.0, 0.8333, 0.3515], ["C", 0.0, 0.3333, 0.3515], ["H", 0.1667, 0.6667, 0.3289], ["H", 0.3333, 0.0, 0.3289], ["H", 0.1667, 0.1667, 0.3289], ["H", 0.3333, 0.5, 0.3289], ["H", 0.5, 0.8333, 0.3289], ["H", 0.5, 0.3333, 0.3289], ["H", 0.6667, 0.6667, 0.3289], ["H", 0.8333, 0.0, 0.3289], ["H", 0.6667, 0.1667, 0.3289], ["H", 0.8333, 0.5, 0.3289], ["H", 0.0, 0.8333, 0.3289], ["H", 0.0, 0.3333, 0.3289], ["Si", 0.9991, 0.503, 0.9974], ["Si", 0.1658, 0.8387, 0.9996], ["Si", 0.0033, 0.0074, 0.0008], ["Si", 0.1686, 0.3384, 0.0002], ["Si", 0.3367, 0.6721, 0.9984], ["Si", 0.3329, 0.1711, 0.9999], ["Si", 0.5012, 0.5034, 0.0], ["Si", 0.6695, 0.841, 1.0], ["Si", 0.5006, 0.0113, 0.9991], ["Si", 0.6706, 0.3391, 0.9996], ["Si", 0.8368, 0.6727, 0.9992], ["Si", 0.8325, 0.1679, 0.9987], ["C", 0.1672, 0.6698, 0.0113], ["C", 0.332, 0.004, 0.0132], ["C", 0.1691, 0.172, 0.0138], ["C", 0.335, 0.5049, 0.0133], ["C", 0.5016, 0.8414, 0.0123], ["C", 0.5023, 0.3361, 0.0127], ["C", 0.6693, 0.672, 0.0127], ["C", 0.8353, 0.0043, 0.0134], ["C", 0.6693, 0.1732, 0.013], ["C", 0.8348, 0.5051, 0.0124], ["C", 0.9997, 0.8376, 0.0135], ["C", 0.9997, 0.3371, 0.012], ["Si", 0.1668, 0.6668, 0.0519], ["Si", 0.333, 0.0005, 0.0528], ["Si", 0.1672, 0.1675, 0.0532], ["Si", 0.3335, 0.501, 0.0527], ["Si", 0.5001, 0.8348, 0.0523], ["Si", 0.5005, 0.3336, 0.0527], ["Si", 0.6674, 0.6678, 0.0526], ["Si", 0.8335, 0.0006, 0.0529], ["Si", 0.6673, 0.1679, 0.0526], ["Si", 0.8335, 0.5007, 0.0525], ["Si", 0.9996, 0.8338, 0.053], ["Si", 0.9998, 0.3342, 0.0522], ["C", 0.1667, 0.5, 0.0661], ["C", 0.3333, 0.8333, 0.0661], ["C", 0.1667, 1.0, 0.0661], ["C", 0.3333, 0.3333, 0.0661], ["C", 0.5, 0.6667, 0.0661], ["C", 0.5, 0.1667, 0.0661], ["C", 0.6667, 0.5, 0.0661], ["C", 0.8333, 0.8333, 0.0661], ["C", 0.6667, 1.0, 0.0661], ["C", 0.8333, 0.3333, 0.0661], ["C", 0.0, 0.6667, 0.0661], ["C", 0.0, 0.1667, 0.0661], ["Si", 0.1667, 0.5, 0.106], ["Si", 0.3333, 0.8333, 0.106], ["Si", 0.1667, 1.0, 0.106], ["Si", 0.3333, 0.3333, 0.106], ["Si", 0.5, 0.6667, 0.106], ["Si", 0.5, 0.1667, 0.106], ["Si", 0.6667, 0.5, 0.106], ["Si", 0.8333, 0.8333, 0.106], ["Si", 0.6667, 1.0, 0.106], ["Si", 0.8333, 0.3333, 0.106], ["Si", 0.0, 0.6667, 0.106], ["Si", 0.0, 0.1667, 0.106], ["C", 0.1667, 0.6667, 0.1192], ["C", 0.3333, 0.0, 0.1192], ["C", 0.1667, 0.1667, 0.1192], ["C", 0.3333, 0.5, 0.1192], ["C", 0.5, 0.8333, 0.1192], ["C", 0.5, 0.3333, 0.1192], ["C", 0.6667, 0.6667, 0.1192], ["C", 0.8333, 0.0, 0.1192], ["C", 0.6667, 0.1667, 0.1192], ["C", 0.8333, 0.5, 0.1192], ["C", 0.0, 0.8333, 0.1192], ["C", 0.0, 0.3333, 0.1192], ["Si", 0.1667, 0.6667, 0.159], ["Si", 0.3333, 0.0, 0.159], ["Si", 0.1667, 0.1667, 0.159], ["Si", 0.3333, 0.5, 0.159], ["Si", 0.5, 0.8333, 0.159], ["Si", 0.5, 0.3333, 0.159], ["Si", 0.6667, 0.6667, 0.159], ["Si", 0.8333, 0.0, 0.159], ["Si", 0.6667, 0.1667, 0.159], ["Si", 0.8333, 0.5, 0.159], ["Si", 0.0, 0.8333, 0.159], ["Si", 0.0, 0.3333, 0.159], ["C", 1.0, 0.5, 0.1721], ["C", 0.1667, 0.8333, 0.1721], ["C", 0.0, 0.0, 0.1721], ["C", 0.1667, 0.3333, 0.1721], ["C", 0.3333, 0.6667, 0.1721], ["C", 0.3333, 0.1667, 0.1721], ["C", 0.5, 0.5, 0.1721], ["C", 0.6667, 0.8333, 0.1721], ["C", 0.5, 1.0, 0.1721], ["C", 0.6667, 0.3333, 0.1721], ["C", 0.8333, 0.6667, 0.1721], ["C", 0.8333, 0.1667, 0.1721], ["Si", 1.0, 0.5, 0.2119], ["Si", 0.1667, 0.8333, 0.2119], ["Si", 0.0, 0.0, 0.2119], ["Si", 0.1667, 0.3333, 0.2119], ["Si", 0.3333, 0.6667, 0.2119], ["Si", 0.3333, 0.1667, 0.2119], ["Si", 0.5, 0.5, 0.2119], ["Si", 0.6667, 0.8333, 0.2119], ["Si", 0.5, 1.0, 0.2119], ["Si", 0.6667, 0.3333, 0.2119], ["Si", 0.8333, 0.6667, 0.2119], ["Si", 0.8333, 0.1667, 0.2119], ["C", 0.1667, 0.6667, 0.2252], ["C", 0.3333, 0.0, 0.2252], ["C", 0.1667, 0.1667, 0.2252], ["C", 0.3333, 0.5, 0.2252], ["C", 0.5, 0.8333, 0.2252], ["C", 0.5, 0.3333, 0.2252], ["C", 0.6667, 0.6667, 0.2252], ["C", 0.8333, 0.0, 0.2252], ["C", 0.6667, 0.1667, 0.2252], ["C", 0.8333, 0.5, 0.2252], ["C", 0.0, 0.8333, 0.2252], ["C", 0.0, 0.3333, 0.2252], ["H", 0.1667, 0.6667, 0.2477], ["H", 0.3333, 0.0, 0.2477], ["H", 0.1667, 0.1667, 0.2477], ["H", 0.3333, 0.5, 0.2477], ["H", 0.5, 0.8333, 0.2477], ["H", 0.5, 0.3333, 0.2477], ["H", 0.6667, 0.6667, 0.2477], ["H", 0.8333, 0.0, 0.2477], ["H", 0.6667, 0.1667, 0.2477], ["H", 0.8333, 0.5, 0.2477], ["H", 0.0, 0.8333, 0.2477], ["H", 0.0, 0.3333, 0.2477], ["O", 0.6817, 0.9688, 0.9092], ["O", 0.2318, 0.9115, 0.8145], ["O", 0.2424, 0.6981, 0.7035], ["Ga", 0.0156, 0.1558, 0.7274], ["Ga", 0.1806, 0.9428, 0.886], ["Ga", 0.0773, 0.9431, 0.8317], ["O", 0.8353, 0.1027, 0.7737], ["O", 0.8755, 0.3644, 0.6545], ["Ga", 0.3527, 0.8072, 0.7369], ["O", 0.0094, 0.499, 0.6112], ["O", 0.789, 0.7636, 0.8688], ["O", 0.0542, 0.7676, 0.8548], ["Ga", 0.5174, 0.155, 0.7049], ["Ga", 0.7305, 0.687, 0.8317], ["O", 0.5446, 0.6469, 0.9138], ["O", 0.3531, 0.6745, 0.9644], ["O", 0.4991, 0.0023, 0.6114], ["Ga", 0.5087, 0.6715, 0.7778], ["O", 0.3747, 0.353, 0.6579], ["O", 0.1492, 0.8491, 0.9657], ["O", 0.889, 0.8591, 0.8131], ["O", 0.8149, 0.5202, 0.906], ["O", 0.4998, 0.5053, 0.6112], ["O", 0.5083, 0.098, 0.9116], ["Ga", 0.0317, 0.3639, 0.6366], ["O", 0.3486, 0.9812, 0.7072], ["O", 0.1561, 0.0564, 0.8617], ["Ga", 0.7356, 0.7111, 0.7436], ["Ga", 0.6919, 0.8075, 0.8948], ["Ga", 0.704, 0.2049, 0.6405], ["O", 0.6862, 0.3298, 0.613], ["O", 0.8336, 0.8813, 0.6631], ["O", 0.0394, 0.3336, 0.7334], ["Nb", 0.0138, 0.8613, 0.9394], ["O", 0.1708, 0.331, 0.9662], ["O", 0.8166, 0.1493, 0.9652], ["Ga", 0.8681, 0.7328, 0.6784], ["Ga", 0.8795, 0.5362, 0.6363], ["Ga", 0.3386, 0.972, 0.7828], ["O", 0.5097, 0.3289, 0.7075], ["O", 0.3359, 0.1837, 0.9649], ["O", 0.0106, 0.0173, 0.9663], ["Ga", 0.4351, 0.6484, 0.8465], ["Nb", 0.1895, 0.1823, 0.6641], ["Ga", 0.5082, 0.6667, 0.9502], ["O", 0.5637, 0.6793, 0.8141], ["O", 0.3794, 0.1483, 0.7704], ["O", 0.8201, 0.0304, 0.7157], ["O", 0.6689, 0.8409, 0.9651], ["O", 0.2627, 0.3653, 0.9091], ["O", 0.0488, 0.0358, 0.7531], ["O", 0.7388, 0.5415, 0.6639], ["O", 0.0209, 0.183, 0.6521], ["Nb", 0.6766, 0.0219, 0.7492], ["Nb", 0.1579, 0.2196, 0.9335], ["O", 0.2115, 0.0175, 0.6597], ["O", 0.567, 0.5536, 0.7564], ["Ga", 0.2343, 0.1796, 0.778], ["O", 0.855, 0.6774, 0.9638], ["O", 0.3428, 0.8671, 0.6539], ["O", 0.2134, 0.8411, 0.7546], ["O", 0.9916, 1.0, 0.6104], ["Nb", 0.2002, 0.8348, 0.6818], ["Nb", 0.5436, 0.9881, 0.882], ["O", 0.1735, 0.3538, 0.6101], ["Ga", 0.2191, 0.4632, 0.7435], ["Nb", 0.6834, 0.8829, 0.6885], ["Ga", 0.5601, 0.3838, 0.6684], ["Ga", 0.5007, 0.8463, 0.6336], ["O", 0.2162, 0.4895, 0.6561], ["O", 0.5467, 0.8139, 0.8677], ["O", 0.351, 0.4997, 0.7124], ["O", 0.6743, 0.8308, 0.761], ["O", 0.2893, 0.6638, 0.8306], ["Ga", 0.3157, 0.9931, 0.6273], ["Nb", 0.4979, 0.2039, 0.9408], ["O", 0.3367, 0.1592, 0.6112], ["O", 0.1572, 0.1749, 0.7014], ["O", 0.4883, 0.9413, 0.7674], ["O", 0.6693, 0.8616, 0.6119], ["O", 0.0396, 0.8434, 0.7036], ["Ga", 0.8506, 0.0049, 0.6317], ["O", 0.329, 0.9016, 0.8739], ["O", 0.5408, 0.8684, 0.7165], ["O", 0.1755, 0.0466, 0.9208], ["O", 0.7208, 0.7308, 0.7048], ["O", 0.499, 0.0503, 0.9661], ["O", 0.5032, 0.7311, 0.6658], ["O", 0.4972, 0.3393, 0.9168], ["O", 0.0199, 0.7003, 0.6615], ["Ga", 0.4433, 0.4123, 0.7323], ["O", 0.5072, 0.5098, 0.9662], ["O", 0.365, 0.6761, 0.6113], ["O", 0.777, 0.5515, 0.8396], ["O", 0.1757, 0.8375, 0.6091], ["O", 0.6751, 0.3493, 0.9631], ["Ga", 0.8453, 0.5122, 0.9426], ["O", 0.9819, 0.499, 0.9633], ["Ga", 0.3299, 0.6054, 0.685], ["Ga", 0.8098, 0.0172, 0.9398], ["Ga", 0.2271, 0.7807, 0.8428], ["O", 0.8372, 0.1673, 0.6122], ["O", 0.9805, 0.162, 0.9208], ["Ga", 0.925, 0.0065, 0.7889], ["O", 0.3389, 0.6456, 0.7592], ["O", 0.0558, 0.782, 0.9093], ["O", 0.1057, 0.1164, 0.8061], ["O", 0.6801, 0.0133, 0.6572], ["O", 0.8518, 0.8693, 0.9235], ["O", 0.4615, 0.5065, 0.8602], ["O", 0.8464, 0.652, 0.6116], ["Ga", 0.8678, 0.6301, 0.8735], ["Ga", 0.4524, 0.4621, 0.8967], ["O", 0.6545, 0.1588, 0.7287], ["Ga", 0.3465, 0.4973, 0.6286], ["Ga", 0.0602, 0.8621, 0.7426], ["O", 0.5631, 0.2072, 0.6658], ["O", 0.289, 0.3445, 0.7578], ["O", 0.6305, 0.1075, 0.8552], ["O", 0.8943, 0.7194, 0.7559]]}, "structure_after_r2scan": {"lattice_angstrom": [[9.228, 5.328, 0.0], [-9.228, 5.328, 0.0], [0.0, 0.0, 47.523]], "sites_fractional": [["Si", 0.0014, 0.4983, 0.5765], ["Si", 0.1659, 0.8311, 0.5758], ["Si", 0.9991, 0.9967, 0.5772], ["Si", 0.1657, 0.3313, 0.5753], ["Si", 0.3359, 0.6669, 0.5761], ["Si", 0.3343, 0.1653, 0.5772], ["Si", 0.5015, 0.4993, 0.5775], ["Si", 0.6668, 0.8335, 0.577], ["Si", 0.5003, 0.9999, 0.5758], ["Si", 0.6695, 0.3323, 0.5781], ["Si", 0.8362, 0.6627, 0.5782], ["Si", 0.8321, 0.1637, 0.5765], ["C", 0.1679, 0.6643, 0.5635], ["C", 0.3347, 0.9998, 0.563], ["C", 0.1672, 0.1649, 0.564], ["C", 0.3341, 0.499, 0.5634], ["C", 0.5008, 0.8335, 0.5635], ["C", 0.5024, 0.333, 0.5647], ["C", 0.6687, 0.6668, 0.5649], ["C", 0.8331, 0.9986, 0.5636], ["C", 0.667, 0.1656, 0.5639], ["C", 0.8343, 0.4971, 0.5636], ["C", 0.9992, 0.8312, 0.5636], ["C", 0.9985, 0.3303, 0.5635], ["Si", 0.1667, 0.666, 0.5237], ["Si", 0.3337, 0.0002, 0.5236], ["Si", 0.1668, 0.166, 0.5239], ["Si", 0.3336, 0.4999, 0.5236], ["Si", 0.5, 0.8334, 0.5236], ["Si", 0.5008, 0.3334, 0.5243], ["Si", 0.6674, 0.6668, 0.5244], ["Si", 0.8332, 0.9995, 0.5238], ["Si", 0.6667, 0.1667, 0.5238], ["Si", 0.8333, 0.4995, 0.524], ["Si", 0.9993, 0.8327, 0.524], ["Si", 0.9993, 0.3326, 0.5236], ["C", 0.1667, 0.5, 0.5105], ["C", 0.3333, 0.8333, 0.5105], ["C", 0.1667, 1.0, 0.5105], ["C", 0.3333, 0.3333, 0.5105], ["C", 0.5, 0.6667, 0.5105], ["C", 0.5, 0.1667, 0.5105], ["C", 0.6667, 0.5, 0.5105], ["C", 0.8333, 0.8333, 0.5105], ["C", 0.6667, 1.0, 0.5105], ["C", 0.8333, 0.3333, 0.5105], ["C", 0.0, 0.6667, 0.5105], ["C", 0.0, 0.1667, 0.5105], ["Si", 0.1667, 0.5, 0.4707], ["Si", 0.3333, 0.8333, 0.4707], ["Si", 0.1667, 1.0, 0.4707], ["Si", 0.3333, 0.3333, 0.4707], ["Si", 0.5, 0.6667, 0.4707], ["Si", 0.5, 0.1667, 0.4707], ["Si", 0.6667, 0.5, 0.4707], ["Si", 0.8333, 0.8333, 0.4707], ["Si", 0.6667, 1.0, 0.4707], ["Si", 0.8333, 0.3333, 0.4707], ["Si", 0.0, 0.6667, 0.4707], ["Si", 0.0, 0.1667, 0.4707], ["C", 0.1667, 0.6667, 0.4574], ["C", 0.3333, 0.0, 0.4574], ["C", 0.1667, 0.1667, 0.4574], ["C", 0.3333, 0.5, 0.4574], ["C", 0.5, 0.8333, 0.4574], ["C", 0.5, 0.3333, 0.4574], ["C", 0.6667, 0.6667, 0.4574], ["C", 0.8333, 0.0, 0.4574], ["C", 0.6667, 0.1667, 0.4574], ["C", 0.8333, 0.5, 0.4574], ["C", 0.0, 0.8333, 0.4574], ["C", 0.0, 0.3333, 0.4574], ["Si", 0.1667, 0.6667, 0.4177], ["Si", 0.3333, 0.0, 0.4177], ["Si", 0.1667, 0.1667, 0.4177], ["Si", 0.3333, 0.5, 0.4177], ["Si", 0.5, 0.8333, 0.4177], ["Si", 0.5, 0.3333, 0.4177], ["Si", 0.6667, 0.6667, 0.4177], ["Si", 0.8333, 0.0, 0.4177], ["Si", 0.6667, 0.1667, 0.4177], ["Si", 0.8333, 0.5, 0.4177], ["Si", 0.0, 0.8333, 0.4177], ["Si", 0.0, 0.3333, 0.4177], ["C", 1.0, 0.5, 0.4046], ["C", 0.1667, 0.8333, 0.4046], ["C", 0.0, 0.0, 0.4046], ["C", 0.1667, 0.3333, 0.4046], ["C", 0.3333, 0.6667, 0.4046], ["C", 0.3333, 0.1667, 0.4046], ["C", 0.5, 0.5, 0.4046], ["C", 0.6667, 0.8333, 0.4046], ["C", 0.5, 1.0, 0.4046], ["C", 0.6667, 0.3333, 0.4046], ["C", 0.8333, 0.6667, 0.4046], ["C", 0.8333, 0.1667, 0.4046], ["Si", 1.0, 0.5, 0.3647], ["Si", 0.1667, 0.8333, 0.3647], ["Si", 0.0, 0.0, 0.3647], ["Si", 0.1667, 0.3333, 0.3647], ["Si", 0.3333, 0.6667, 0.3647], ["Si", 0.3333, 0.1667, 0.3647], ["Si", 0.5, 0.5, 0.3647], ["Si", 0.6667, 0.8333, 0.3647], ["Si", 0.5, 1.0, 0.3647], ["Si", 0.6667, 0.3333, 0.3647], ["Si", 0.8333, 0.6667, 0.3647], ["Si", 0.8333, 0.1667, 0.3647], ["C", 0.1667, 0.6667, 0.3515], ["C", 0.3333, 0.0, 0.3515], ["C", 0.1667, 0.1667, 0.3515], ["C", 0.3333, 0.5, 0.3515], ["C", 0.5, 0.8333, 0.3515], ["C", 0.5, 0.3333, 0.3515], ["C", 0.6667, 0.6667, 0.3515], ["C", 0.8333, 0.0, 0.3515], ["C", 0.6667, 0.1667, 0.3515], ["C", 0.8333, 0.5, 0.3515], ["C", 0.0, 0.8333, 0.3515], ["C", 0.0, 0.3333, 0.3515], ["H", 0.1667, 0.6667, 0.3289], ["H", 0.3333, 0.0, 0.3289], ["H", 0.1667, 0.1667, 0.3289], ["H", 0.3333, 0.5, 0.3289], ["H", 0.5, 0.8333, 0.3289], ["H", 0.5, 0.3333, 0.3289], ["H", 0.6667, 0.6667, 0.3289], ["H", 0.8333, 0.0, 0.3289], ["H", 0.6667, 0.1667, 0.3289], ["H", 0.8333, 0.5, 0.3289], ["H", 0.0, 0.8333, 0.3289], ["H", 0.0, 0.3333, 0.3289], ["Si", 0.9968, 0.4976, 0.9982], ["Si", 0.1631, 0.8338, 0.9997], ["Si", 0.0009, 0.002, 0.0007], ["Si", 0.1654, 0.3328, 0.0003], ["Si", 0.3335, 0.6674, 0.9988], ["Si", 0.3309, 0.1664, 0.0007], ["Si", 0.4983, 0.4986, 0.0004], ["Si", 0.6667, 0.8355, 0.0005], ["Si", 0.4989, 0.0053, 0.0001], ["Si", 0.6664, 0.3326, 0.0003], ["Si", 0.8332, 0.6666, 0.9999], ["Si", 0.8293, 0.1621, 0.9988], ["C", 0.165, 0.666, 0.0115], ["C", 0.3298, 0.9992, 0.0133], ["C", 0.1664, 0.1671, 0.0137], ["C", 0.3318, 0.5001, 0.0132], ["C", 0.4995, 0.8365, 0.0126], ["C", 0.4996, 0.3321, 0.013], ["C", 0.6667, 0.6673, 0.0129], ["C", 0.8336, 0.9997, 0.0133], ["C", 0.6674, 0.1683, 0.0133], ["C", 0.8318, 0.4998, 0.0127], ["C", 0.9974, 0.8333, 0.0134], ["C", 0.9972, 0.3318, 0.0121], ["Si", 0.1664, 0.6662, 0.0521], ["Si", 0.3325, 0.9995, 0.0529], ["Si", 0.1667, 0.1666, 0.0532], ["Si", 0.3328, 0.5001, 0.0528], ["Si", 0.4997, 0.834, 0.0526], ["Si", 0.5, 0.333, 0.0529], ["Si", 0.667, 0.667, 0.0528], ["Si", 0.8334, 0.9999, 0.0529], ["Si", 0.6671, 0.1672, 0.0529], ["Si", 0.8329, 0.4997, 0.0527], ["Si", 0.9991, 0.8332, 0.053], ["Si", 0.9992, 0.3331, 0.0523], ["C", 0.1667, 0.5, 0.0661], ["C", 0.3333, 0.8333, 0.0661], ["C", 0.1667, 1.0, 0.0661], ["C", 0.3333, 0.3333, 0.0661], ["C", 0.5, 0.6667, 0.0661], ["C", 0.5, 0.1667, 0.0661], ["C", 0.6667, 0.5, 0.0661], ["C", 0.8333, 0.8333, 0.0661], ["C", 0.6667, 1.0, 0.0661], ["C", 0.8333, 0.3333, 0.0661], ["C", 0.0, 0.6667, 0.0661], ["C", 0.0, 0.1667, 0.0661], ["Si", 0.1667, 0.5, 0.106], ["Si", 0.3333, 0.8333, 0.106], ["Si", 0.1667, 1.0, 0.106], ["Si", 0.3333, 0.3333, 0.106], ["Si", 0.5, 0.6667, 0.106], ["Si", 0.5, 0.1667, 0.106], ["Si", 0.6667, 0.5, 0.106], ["Si", 0.8333, 0.8333, 0.106], ["Si", 0.6667, 1.0, 0.106], ["Si", 0.8333, 0.3333, 0.106], ["Si", 0.0, 0.6667, 0.106], ["Si", 0.0, 0.1667, 0.106], ["C", 0.1667, 0.6667, 0.1192], ["C", 0.3333, 0.0, 0.1192], ["C", 0.1667, 0.1667, 0.1192], ["C", 0.3333, 0.5, 0.1192], ["C", 0.5, 0.8333, 0.1192], ["C", 0.5, 0.3333, 0.1192], ["C", 0.6667, 0.6667, 0.1192], ["C", 0.8333, 0.0, 0.1192], ["C", 0.6667, 0.1667, 0.1192], ["C", 0.8333, 0.5, 0.1192], ["C", 0.0, 0.8333, 0.1192], ["C", 0.0, 0.3333, 0.1192], ["Si", 0.1667, 0.6667, 0.159], ["Si", 0.3333, 0.0, 0.159], ["Si", 0.1667, 0.1667, 0.159], ["Si", 0.3333, 0.5, 0.159], ["Si", 0.5, 0.8333, 0.159], ["Si", 0.5, 0.3333, 0.159], ["Si", 0.6667, 0.6667, 0.159], ["Si", 0.8333, 0.0, 0.159], ["Si", 0.6667, 0.1667, 0.159], ["Si", 0.8333, 0.5, 0.159], ["Si", 0.0, 0.8333, 0.159], ["Si", 0.0, 0.3333, 0.159], ["C", 1.0, 0.5, 0.1721], ["C", 0.1667, 0.8333, 0.1721], ["C", 0.0, 0.0, 0.1721], ["C", 0.1667, 0.3333, 0.1721], ["C", 0.3333, 0.6667, 0.1721], ["C", 0.3333, 0.1667, 0.1721], ["C", 0.5, 0.5, 0.1721], ["C", 0.6667, 0.8333, 0.1721], ["C", 0.5, 1.0, 0.1721], ["C", 0.6667, 0.3333, 0.1721], ["C", 0.8333, 0.6667, 0.1721], ["C", 0.8333, 0.1667, 0.1721], ["Si", 1.0, 0.5, 0.2119], ["Si", 0.1667, 0.8333, 0.2119], ["Si", 0.0, 0.0, 0.2119], ["Si", 0.1667, 0.3333, 0.2119], ["Si", 0.3333, 0.6667, 0.2119], ["Si", 0.3333, 0.1667, 0.2119], ["Si", 0.5, 0.5, 0.2119], ["Si", 0.6667, 0.8333, 0.2119], ["Si", 0.5, 1.0, 0.2119], ["Si", 0.6667, 0.3333, 0.2119], ["Si", 0.8333, 0.6667, 0.2119], ["Si", 0.8333, 0.1667, 0.2119], ["C", 0.1667, 0.6667, 0.2252], ["C", 0.3333, 0.0, 0.2252], ["C", 0.1667, 0.1667, 0.2252], ["C", 0.3333, 0.5, 0.2252], ["C", 0.5, 0.8333, 0.2252], ["C", 0.5, 0.3333, 0.2252], ["C", 0.6667, 0.6667, 0.2252], ["C", 0.8333, 0.0, 0.2252], ["C", 0.6667, 0.1667, 0.2252], ["C", 0.8333, 0.5, 0.2252], ["C", 0.0, 0.8333, 0.2252], ["C", 0.0, 0.3333, 0.2252], ["H", 0.1667, 0.6667, 0.2477], ["H", 0.3333, 0.0, 0.2477], ["H", 0.1667, 0.1667, 0.2477], ["H", 0.3333, 0.5, 0.2477], ["H", 0.5, 0.8333, 0.2477], ["H", 0.5, 0.3333, 0.2477], ["H", 0.6667, 0.6667, 0.2477], ["H", 0.8333, 0.0, 0.2477], ["H", 0.6667, 0.1667, 0.2477], ["H", 0.8333, 0.5, 0.2477], ["H", 0.0, 0.8333, 0.2477], ["H", 0.0, 0.3333, 0.2477], ["O", 0.6592, 0.9415, 0.9095], ["O", 0.1942, 0.8531, 0.8154], ["O", 0.2283, 0.6811, 0.7033], ["Ga", 0.9981, 0.1214, 0.7266], ["Ga", 0.1786, 0.9377, 0.8878], ["Ga", 0.021, 0.8568, 0.8331], ["O", 0.8019, 0.0662, 0.7754], ["O", 0.8627, 0.3497, 0.6542], ["Ga", 0.33, 0.7701, 0.7383], ["O", 0.0025, 0.4905, 0.6113], ["O", 0.7464, 0.7038, 0.8682], ["O", 0.0006, 0.689, 0.8525], ["Ga", 0.5038, 0.1335, 0.7037], ["Ga", 0.6174, 0.5584, 0.8412], ["O", 0.5317, 0.6306, 0.9144], ["O", 0.3485, 0.6698, 0.9647], ["O", 0.4994, 0.0005, 0.612], ["Ga", 0.4847, 0.6299, 0.7775], ["O", 0.3608, 0.3349, 0.6582], ["O", 0.1433, 0.8412, 0.9657], ["O", 0.8853, 0.8414, 0.8083], ["O", 0.807, 0.4928, 0.9082], ["O", 0.4911, 0.4975, 0.6119], ["O", 0.4608, 0.0549, 0.9124], ["Ga", 0.0198, 0.3511, 0.6363], ["O", 0.3269, 0.9688, 0.7061], ["O", 0.1077, 0.9929, 0.8597], ["Ga", 0.7164, 0.6858, 0.7437], ["Ga", 0.6815, 0.7858, 0.8944], ["Ga", 0.694, 0.192, 0.6386], ["O", 0.682, 0.3273, 0.6129], ["O", 0.8211, 0.8647, 0.6634], ["O", 0.0178, 0.2955, 0.7346], ["Nb", 0.0015, 0.843, 0.9399], ["O", 0.1626, 0.3178, 0.9662], ["O", 0.809, 0.137, 0.9652], ["Ga", 0.8543, 0.7142, 0.6777], ["Ga", 0.8657, 0.5211, 0.6353], ["Ga", 0.3059, 0.9297, 0.7843], ["O", 0.5015, 0.3099, 0.7062], ["O", 0.3336, 0.1735, 0.9653], ["O", 0.0076, 0.0077, 0.9655], ["Ga", 0.4024, 0.6197, 0.847], ["Nb", 0.1742, 0.165, 0.662], ["Ga", 0.502, 0.6595, 0.9509], ["O", 0.5146, 0.615, 0.815], ["O", 0.3556, 0.1115, 0.7754], ["O", 0.7983, 0.0004, 0.7171], ["O", 0.6639, 0.8324, 0.9654], ["O", 0.2513, 0.3468, 0.9091], ["O", 0.0348, 0.0092, 0.7531], ["O", 0.7251, 0.5233, 0.6634], ["O", 0.0037, 0.1698, 0.6523], ["Nb", 0.6499, 0.9885, 0.7502], ["Nb", 0.1396, 0.2026, 0.9338], ["O", 0.1976, 0.001, 0.6585], ["O", 0.5497, 0.5221, 0.7558], ["Ga", 0.2201, 0.1594, 0.7789], ["O", 0.8488, 0.6662, 0.9641], ["O", 0.3363, 0.8564, 0.654], ["O", 0.1916, 0.8111, 0.754], ["O", 0.9881, 0.9965, 0.6112], ["Nb", 0.1878, 0.8198, 0.6812], ["Nb", 0.5136, 0.9545, 0.8836], ["O", 0.1651, 0.3435, 0.6103], ["Ga", 0.1983, 0.4266, 0.7431], ["Nb", 0.6662, 0.8602, 0.6886], ["Ga", 0.547, 0.3637, 0.6668], ["Ga", 0.4939, 0.8367, 0.6337], ["O", 0.2038, 0.4765, 0.6558], ["O", 0.5194, 0.7835, 0.8675], ["O", 0.3333, 0.4789, 0.712], ["O", 0.6417, 0.7933, 0.7611], ["O", 0.2379, 0.6017, 0.8351], ["Ga", 0.314, 0.9873, 0.6275], ["Nb", 0.4858, 0.1819, 0.9416], ["O", 0.333, 0.1535, 0.6117], ["O", 0.1381, 0.15, 0.6993], ["O", 0.4602, 0.9033, 0.7688], ["O", 0.6631, 0.853, 0.612], ["O", 0.0258, 0.8263, 0.7027], ["Ga", 0.8405, 0.992, 0.6322], ["O", 0.2976, 0.8639, 0.8737], ["O", 0.5195, 0.8394, 0.7168], ["O", 0.1672, 0.0374, 0.9205], ["O", 0.7033, 0.7086, 0.7043], ["O", 0.4974, 0.0401, 0.9666], ["O", 0.4882, 0.7123, 0.6656], ["O", 0.4936, 0.3207, 0.9169], ["O", 0.0063, 0.6826, 0.6612], ["Ga", 0.4293, 0.3902, 0.7298], ["O", 0.5028, 0.5035, 0.9664], ["O", 0.3584, 0.6703, 0.6113], ["O", 0.7089, 0.4605, 0.8456], ["O", 0.1739, 0.8325, 0.6094], ["O", 0.666, 0.3357, 0.9638], ["Ga", 0.835, 0.4926, 0.9447], ["O", 0.9792, 0.4903, 0.9642], ["Ga", 0.3153, 0.5887, 0.6848], ["Ga", 0.7934, 0.0001, 0.9398], ["Ga", 0.1883, 0.7312, 0.8447], ["O", 0.828, 0.1589, 0.6122], ["O", 0.9633, 0.1457, 0.9205], ["Ga", 0.9232, 0.0055, 0.7911], ["O", 0.3119, 0.6071, 0.7603], ["O", 0.0484, 0.7732, 0.9094], ["O", 0.0943, 0.1464, 0.8044], ["O", 0.6702, 0.9944, 0.6577], ["O", 0.8393, 0.8537, 0.9228], ["O", 0.4437, 0.4824, 0.8623], ["O", 0.8398, 0.6461, 0.6119], ["Ga", 0.8326, 0.5747, 0.8738], ["Ga", 0.4427, 0.4432, 0.9002], ["O", 0.627, 0.1254, 0.7297], ["Ga", 0.3358, 0.4906, 0.628], ["Ga", 0.0401, 0.8363, 0.742], ["O", 0.5509, 0.187, 0.6645], ["O", 0.2766, 0.3118, 0.7547], ["O", 0.6056, 0.083, 0.8589], ["O", 0.8739, 0.6828, 0.7522]]}, "definitions": "The barrier for holes is the channel's valence edge less the insulator's, and that for electrons is the insulator's conduction edge less the channel's. By our own rule, the glass's valence edge passes over one filled level for every 20 anions, which in oxides usually puts it 0.2 to 0.7 eV under the highest, and with nitrogen can put it further. Its conduction edge passes over up to as many empty levels that are spread over fewer than ten atoms.", "run_times": ["r²SCAN and HSE06 on the channel's crystal (8 atoms): 8 s on 16 vCPUs (Intel Xeon).", "melt, quench and vibrations of the glass with PET-MAD, 6 runs (119 atoms): 2,538 to 2,994 s each on 4 vCPUs (AMD EPYC).", "r²SCAN relaxation of the glass in the DFT code, 6 runs (119 atoms): 226 to 784 s each on 16 vCPUs (AMD EPYC).", "levels of the glass in the DFT code, once with HSE06 and twice with dielectric-dependent PBE0, 6 runs (119 atoms): 378 to 863 s each on 16 vCPUs (AMD EPYC, Intel Xeon).", "melt and quench of the insulator on the channel with PET-MAD, 10 runs (288 atoms): 868 to 2,903 s each on 16 vCPUs (AMD EPYC, Intel Xeon).", "r²SCAN relaxation of the stack in the DFT code, 10 runs (384 atoms): 240 to 805 s each on 16 vCPUs (AMD EPYC, Intel Xeon)."]}